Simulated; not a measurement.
{"formula": "Sr2GaBi5", "space_group": "I4mm", "property": "orbital make-up of the electronic states", "method": {"name": "r²SCAN+rVV10, with Löwdin's projections of the states", "program": "our DFT code", "known_error": "In our tests on 61 crystals, our DFT code and VASP agreed within 0.05 eV on a centre and 1 point on a share nine times in ten, but another choice of orbitals often changes a share by 10 to 60% of itself, and typically moves a centre by 0.1 eV, or by 0.3 for an early metal's d and 0.7 for a metal's p."}, "notes": ["Our DFT code projects the states on free atoms' orbitals, made orthogonal by Löwdin's method, and our own script averages over energy, so counts and shares are approximate.", "A shell's centre is the mean energy of the middle 80% of its filled states, over all its element's atoms, and its marks are the means around their 10% and 90% points. Its count includes its share of the bonds, so a formally empty shell has one too.", "Energies are from the Fermi level, and states are counted down to −17 eV. A shell may have gaps between its marks, so its centre is a mean and needn't be a level. Weight in a distant band can pull a mark far out, and the centre too.", "Densities of states are of both spins, and are converged to about 5%, except beside narrow peaks and in dips. Those at the Fermi level are averaged over about 0.1 eV, so beside a steep edge they take in its tail.", "The rest of the states lies in shells that aren't named, such as most elements' outer s, or in no orbital, as between the atoms. Most metals' empty p shells aren't projected on, so their neighbours' counts and shares take in part of that weight.", "The empty d shell of Sr is projected on for the shares, and not for the counts.", "The d shell of Sr is wide enough to take in part of the neighbours' states, so its weight at the Fermi level can be too high.", "These states are calculated without spin–orbit coupling, which would split Bi 6p."], "structure": {"cell": {"a": 6.891, "c": 10.437}, "sites": [["Sr", "4b", 0, 0.5, 0], ["Ga", "2a", 0, 0, 0.0599], ["Bi", "2a", 0, 0, 0.5037], ["Bi", "8c", 0.2485, 0.2485, 0.2504]], "relaxed_in": "r²SCAN+rVV10", "starting_structure": "a calculated one from the Alexandria database"}, "values": {"filled_shells": {"Ga 4s": {"electrons_per_atom": 1.7, "centre_eV": -5.14, "lower_mark_eV": -7.0, "upper_mark_eV": -1.1}, "Ga 4p": {"electrons_per_atom": 1.9, "centre_eV": null, "lower_mark_eV": null, "upper_mark_eV": -0.6}, "Bi 6s": {"electrons_per_atom": 1.9, "centre_eV": -10.81, "lower_mark_eV": -12.3, "upper_mark_eV": -6.6}, "Bi 6p": {"electrons_per_atom": 3.5, "centre_eV": -2.48, "lower_mark_eV": -5.5, "upper_mark_eV": -0.5}}, "states_at_the_fermi_level_per_eV_per_atom": 0.52, "mean_states_per_eV_per_atom_in_ranges_from_the_fermi_level": {"−1.5 to 0 eV": 0.52, "−0.3 to 0 eV": 0.54, "0 to 0.3 eV": 0.43, "0 to 1.5 eV": 0.42}, "shares_at_the_fermi_level_percent": {"Bi 6p": 70, "Sr 4d": 13, "Ga 4p": 6, "Bi 6s": 6, "Ga 4s": 2, "the rest": 3}, "states_at_the_fermi_level_per_eV_per_atom_of_its_element": {"Sr 4d": 0.28, "Ga 4s": 0.095, "Ga 4p": 0.26, "Bi 6s": 0.047, "Bi 6p": 0.58}}, "ground_state": {"method": "r²SCAN+rVV10", "program": "our DFT code", "energy_above_hull_meV_per_atom": 87, "magnetic_order": "none"}, "notes_on_the_results": {"notes": ["Part of Ga 4p lies far down, among the s bands, which pull its lower mark down to −9.6 eV, and can pull its centre too, which comes out at −2.66 eV, so neither is given as a value.", "Within 1.5 eV of the Fermi level the density of states, per eV and atom and averaged over about 0.1 eV, is highest (0.74) at −0.75 eV. It stays above half of that from −0.93 to +0.23 eV. Within 1.5 eV of the Fermi level it is lowest (0.29) at −1.00 eV."]}, "run_times": {"this_property": ["Our DFT code, r²SCAN+rVV10 single point with density of states, 2 runs (8 atoms, 7×7×7 k-mesh, 13×13×13 k-mesh for the density of states): 37 to 43 s each on 16 vCPUs (AMD EPYC).", "Of these, the runs added for the analysis of the shells (methods run: r²SCAN+rVV10) used 9.9 vCPU-minutes.", "Of these, the runs added for the analysis of the Fermi level (methods run: r²SCAN+rVV10) used 11 vCPU-minutes.", "A calculation may also rest on runs that weren't added for it."]}}